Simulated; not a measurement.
{"formula": "BaCO3", "space_group": "P2_1/m", "property": "spin–orbit splittings at the band edges", "method": {"name": "r²SCAN with spin–orbit coupling", "program": "dft", "known_error": "In our tests on 11 semiconductors with no atom heavier than tellurium, r²SCAN's split-off energies were typically 5% under the measured ones (in Carrier and Wei, arXiv:cond-mat/0403409), while its gaps are usually too narrow, and its spin splittings have had only one test against measurement (Sakano et al., arXiv:1205.3005)."}, "notes": ["The bands, and so the gap, were made self-consistent with spin–orbit coupling, with no atom moved.", "The crystal has an inversion, which with time reversal keeps every level twofold, so no band's spins are split.", "Coordinates of k are in the reciprocal axes of the conventional cell.", "The remaining notes are on the crystal's structure and ground state.", "The gap in r²SCAN is typically 20 to 30% too narrow, by our tests."], "structure": {"cell": {"a": 4.553, "b": 5.298, "c": 6.88, "beta": 109.04}, "sites": [["Ba", "2e", 0.1045, 0.25, 0.2705], ["C", "2e", 0.499, 0.25, 0.7425], ["O", "2e", 0.784, 0.25, 0.8627], ["O", "4f", 0.36, 0.0395, 0.6779]], "relaxed_in": "r²SCAN", "starting_structure": "a calculated one from the Materials Project"}, "values": {"r²SCAN_gap_without_the_coupling_eV": 5.01, "r²SCAN_gap_with_the_coupling_eV": 5.02, "valence_top_at": "zone-boundary point k = (0.5, 0, 0)", "conduction_bottom_at": "zone-boundary point k = (0.5, 0, −0.5)", "valence_spin_splitting_meV": 0, "valence_spin_splitting_coefficient_α_eV_Å": 0, "conduction_spin_splitting_meV": 0, "conduction_spin_splitting_coefficient_α_eV_Å": 0}, "ground_state": {"method": "r²SCAN", "program": "dft", "energy_above_hull_meV_per_atom": 15, "magnetic_order": "none"}, "notes_on_the_results": {"notes": ["Without the coupling, neither edge is a threefold level that lies clear of the other bands, so no split-off energy is given.", "The remaining notes are on the crystal's structure and ground state.", "The crystal's relaxation began in space group P2_1 with 10 atoms in the primitive cell, and ended within 0.03 Å of the higher symmetry of space group P2_1/m.", "The crystal lies 15 meV per atom above another structure of this formula, a measured one (COD 9013804) in space group Pnma."]}, "run_times": {"this_property": ["r²SCAN+SOC single point with band energies (10 atoms, 60 k-points, with a search for the band edges over many further k-points): 12 s on 16 vCPUs (AMD EPYC)."]}}